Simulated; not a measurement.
{"formula": "Ni15PdGe4", "space_group": "P4/mmm", "property": "electric field gradients and quadrupole couplings", "method": {"name": "r²SCAN", "program": "our DFT code", "known_error": "In our tests on 74 crystals, none a known magnet or with a U, 83 quadrupole couplings lay typically 10% from the measured ones, but small ones can be far off, and in four salts with nearly degenerate d orbitals Fe's Mössbauer splittings were mostly 1.6 to 3 times too large."}, "notes": ["The gradients are for atoms at rest. Vzz is the tensor's principal value of largest size. A coupling is the size of eQVzz/h, for the isotope's tabulated quadrupole moment Q (Stone, IAEA, INDC(NDS)-0833, 2021). A site's number counts its element's sites in the structure's order.", "The gradient at Pd is what is left of large parts that cancel. In our repeats of gradients over 0.3 × 10²¹ V/m² that passed our other checks, our DFT code's and VASP's sizes differed by over a quarter at 3 of 36 sites of Pd and 12 of 55 of Pt.", "The gradients are those of the magnetic state, whose order, uneven filling of the orbitals or slight distortion can give a site a gradient or an asymmetry that the structure's symmetry forbids. Where it makes a site's atoms differ, the largest is given. An NQR line leaves out the hyperfine field of that order, which would split it.", "The remaining notes are on the crystal's structure and ground state.", "r²SCAN can give a metal moments that are too large, or that the real one lacks, and can choose the wrong order."], "caution": "Some of these results are doubtful; see the notes after them.", "structure": {"cell": {"a": 3.556, "c": 17.69}, "sites": [["Ni", "1a", 0, 0, 0], ["Ni", "2e", 0, 0.5, 0.5], ["Ni", "2g", 0, 0, 0.203], ["Ni", "2g", 0, 0, 0.4008], ["Ni", "4i", 0, 0.5, 0.104], ["Ni", "4i", 0, 0.5, 0.3012], ["Pd", "1c", 0.5, 0.5, 0], ["Ge", "2h", 0.5, 0.5, 0.2013], ["Ge", "2h", 0.5, 0.5, 0.4008]], "relaxed_in": "r²SCAN", "starting_structure": "a calculated one from the Alexandria database"}, "values": {"sites": {"Ni1": {"Vzz_1e21_V_per_m2": 2.47, "asymmetry": 0.0, "isotope": "61Ni", "quadrupole_coupling_size_MHz": 9.69, "highest_NQR_line_MHz": 4.84}, "Ni2": {"Vzz_1e21_V_per_m2": -4.97, "asymmetry": 0.07, "isotope": "61Ni", "quadrupole_coupling_size_MHz": 19.5, "highest_NQR_line_MHz": 9.75}, "Ni3": {"Vzz_1e21_V_per_m2": -3.36, "asymmetry": 0.0, "isotope": "61Ni", "quadrupole_coupling_size_MHz": 13.2, "highest_NQR_line_MHz": 6.58}, "Ni4": {"Vzz_1e21_V_per_m2": -5.01, "asymmetry": 0.0, "isotope": "61Ni", "quadrupole_coupling_size_MHz": 19.6, "highest_NQR_line_MHz": 9.82}, "Ni5": {"Vzz_1e21_V_per_m2": 0.37, "asymmetry": 0.4, "isotope": "61Ni", "quadrupole_coupling_size_MHz": 1.44, "highest_NQR_line_MHz": 0.741}, "Ni6": {"Vzz_1e21_V_per_m2": -4.48, "asymmetry": 0.11, "isotope": "61Ni", "quadrupole_coupling_size_MHz": 17.6, "highest_NQR_line_MHz": 8.8}, "Pd": {"Vzz_1e21_V_per_m2": -1.14, "asymmetry": 0.0, "isotope": "105Pd", "quadrupole_coupling_size_MHz": 18.1, "highest_NQR_line_MHz": 5.44}, "Ge1": {"Vzz_1e21_V_per_m2": -0.74, "asymmetry": 0.0, "Vzz_axis": "along c", "isotope": "73Ge", "quadrupole_coupling_size_MHz": 3.49, "highest_NQR_line_MHz": 0.581}, "Ge2": {"Vzz_1e21_V_per_m2": -0.01}}}, "ground_state": {"method": "r²SCAN", "program": "our DFT code", "energy_above_hull_meV_per_atom": 47, "magnetic_order": "ferromagnetic", "kind_of_order_is_decided_in_this_method": false}, "notes_on_the_results": {"notes": ["By Löwdin's projections, Ge1's p orbital along the axis of Vzz holds 1.07 electrons, and the two across it 1.06 each on average; Ge2's p orbital along the axis of Vzz holds 1.04 electrons, and the two across it 1.04 each on average. These counts move charge from anions to cations, so they compare only between sites with like neighbours, and to about 0.03 electron. In our tests an imbalance of under 0.2 electron followed the gradient poorly.", "The gradient at Ni1, Ni2, Ni3, Ni4, Ni5 and Ni6 is less sure than the known error says. In our repeats of gradients over 0.3 × 10²¹ V/m² that passed our other checks, our DFT code's and VASP's sizes differed by over a quarter at 17 of 48 sites of Ni and 12 of 44 of Ir, against 4% of all others.", "At Ni1, Ni2, Ni3, Ni4, Ni5, Ni6 and Pd, a coarser mesh of k-points may change the gradient by up to a quarter, or by 0.04 × 10²¹ V/m² where it is small.", "At Ge2 the asymmetry comes out as 0.00, with Vzz along c, and 73Ge's coupling and highest NQR line as 0.03 and 0.005 MHz. Only Vzz is given as a value, and it shows only that the gradient is near zero, since in a metal so small a one may be mostly the k-mesh's noise.", "The remaining notes are on the crystal's structure and ground state.", "The magnetic order is undecided, since the lowest states are too close to rank with confidence."]}, "run_times": {"this_property": ["Our DFT code, r²SCAN single point with electric field gradients, 2 runs (20 atoms, spin-polarised): 2.6 min (392 k-points) and 3.8 min (900 k-points) on 16 vCPUs (Intel Xeon).", "Our DFT code, r²SCAN single point (20 atoms, 968 k-points, spin-polarised): 7.0 min on 16 vCPUs (Intel Xeon).", "Together these used 3.6 vCPU-hours."]}}